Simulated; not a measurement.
{"formula": "Ti2AlN", "space_group": "P6_3/mmc", "property": "core-level shift in X-ray photoemission", "of": {"line": "Ti 2p", "reference": "titanium, in space group 194"}, "method": {"name": "r²SCAN without spin–orbit coupling, with a core electron lifted to the Fermi level on one atom in a supercell of 72 atoms, and the valence electrons relaxed (ΔSCF). Our own script subtracts the reference crystal's result", "program": "VASP 6.6.1", "known_error": "In our tests on 43 lines of metals it missed the measured shifts by 0.3 eV on average, and Pd's and Pt's in intermetallics were about 0.6 too high."}, "notes": ["A positive shift is a higher binding energy than the reference's. The initial-state part is from the level's depth in the ground state, and the screening part is positive where the hole is screened less well than in the reference. Satellites, vibrations and surfaces are left out.", "The level's depth is from the crystal's own cell, and the screening part from two runs of the supercell with the same settings, with the hole and without. There the hole's atom is a species of its own, and the others may have softer PAW files.", "The reference was calculated at its measured structure."], "values": {"binding_energy_from_the_fermi_level_eV": 454.04, "binding_energy_shift_eV": 0.24, "initial_state_part_eV": 0.14, "screening_part_eV": 0.1, "counted_from": "the Fermi level", "reference_counted_from": "the Fermi level"}, "structure": {"cell": {"a": 2.976, "c": 13.622}, "sites": [["Ti", "4f", "1/3", "2/3", 0.5856], ["Al", "2c", "1/3", "2/3", 0.25], ["N", "2a", 0, 0, 0]], "relaxed_in": "r²SCAN", "starting_structure": "a calculated one from the Materials Project"}, "ground_state": {"method": "r²SCAN", "program": "our DFT code", "energy_above_hull_meV_per_atom": 0, "magnetic_order": "none"}, "run_times": {"this_property": ["VASP, r²SCAN ground state with its core levels, 2 runs: 37 s (2 atoms, 6,776 k-points) and 72 s (8 atoms, 1,156 k-points) on 16 vCPUs (AMD EPYC).", "VASP, r²SCAN ΔSCF core-level binding energy from a ground state and a core-hole run, 2 runs: 8.3 min (36 atoms, 4×4×4 k-mesh) and 18 min (72 atoms, 48 k-points) on 16 vCPUs.", "Together these used 7.5 vCPU-hours.", "Its runs, timed or not, include those on its reference."]}}